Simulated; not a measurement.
{"film": "amorphous In–Zn oxide (In:Zn = 5:1)", "defect": "one H in an oxygen vacancy", "method": "Plane-wave PAW DFT in VASP 6.6.1, with the potentials In_d, Ga_d_GW, Zn, O and H, at 450 eV, in a periodic amorphous cell of about 72 metal atoms, made self-consistent at the one k-point (¼, ¼, ¼). Each run begins with a rough one in PBEsol, which in a charged cell gives a BRMIX warning, as it starts from neutral atoms. Every run is a single point at a structure that r²SCAN relaxed in our DFT code, in a cell that a learned potential had quenched. A defect's structure is a minimum from a search about one site. It needn't be the lowest there, nor its charge the stable one. The cell has one defect for about 100 O, and a uniform background cancels any charge. Its O are matched to the perfect film's by the least movement, which also names any vacant site, and a distance from the defect is from the nearest of that site and its H. r²SCAN and LAK are meta-GGAs, and HSE06 is a screened hybrid. A shift is a core electron's binding energy, as XPS sees it, less its element's mean in the perfect cell. An initial-state shift has no hole, and is that of the depth of r²SCAN's 1s level, for the metals too. A shift with the hole comes from the cost in total energy of taking an electron from one atom's O 1s, In 3d, Ga 2p or Zn 2p shell and out of the cell, while the valence electrons relax, without spin, and the atoms and the other core electrons are held. That cost less the 1s level's depth is set against its mean over eight O, or two atoms of that metal, drawn at random from the perfect cell, and the difference is added to the initial-state shift. A defect's cell is aligned with the perfect one on the levels of the half of the atoms that lie furthest from the defect. The atoms described are any hydroxyl's O, the nearest metal to any H on metal and, where electrons are trapped, the nearby metal or pair of metals whose spheres gain most s electrons in r²SCAN. Beside an H, those must also match the metals that hold the electrons in our DFT code. If that leaves no O or no metal, the most changed one is added, which is that within 4 Å whose 1s level the defect moves most, up or down. In, Ga and Zn count as bonded to O within 2.65, 2.35 and 2.5 Å, and to H within 2.45, 2.2 and 2.25, and H to O within 1.3.", "film's_making": "The film is modelled by 7 cubic, periodic and stoichiometric cells of 174 atoms, with no surface and no hydrogen of their own. A learned potential cooled each from a melt, at 30 K/ps from 1,900 to 700 K, at no pressure. Most compositions were cooled more slowly, but those like this one then tend to crystallise. 1 more of this film's cells was dropped for beginning to crystallise. r²SCAN relaxed the cells to zero pressure, though a cube keeps a shear stress of about 1 GPa, and aged them: it put a vacancy (neutral, and +2) or a proton at each O, or a hydride beside each metal atom, relaxed, undid that and relaxed again, and kept any form that was over 0.04 eV lower with no O–O or metal–metal bond. A wider search can still find lower ones. A sputtered or ALD film isn't made so, and its structure may differ.", "known_errors": "An initial-state shift can have the wrong sign beside a defect: in our first 450 or so defects, r²SCAN's hole added 0.4 to 1.0 eV at a hydroxyl, and took 0.3 to 1.0 eV from a metal with trapped electrons, 0.2 ± 0.1 from a hydride's metal and 0.1 ± 0.2 from an O beside a vacancy. Beside a charged defect that was alone, with no free carriers, the shifts would be roughly 0.2 eV higher for each positive charge and lower for each negative one, which can be 100% of them, and that isn't added. The few drawn atoms leave the zero of the shifts with a hole unsure by about 0.04 eV, or 8% of a shift of 0.5 eV. In five defects' cells, a cutoff of 600 eV or four k-points moved r²SCAN's shifts by at most 0.01 eV, or 2% of their mean size. Between gases, such shifts were within about 5% of those of PySCF with all electrons, though each metal had only two or three gases. No larger cell was tried, and no second code has repeated a film.", "lab_check": "Against hydroxyls' measured O 1s shifts in eight crystalline hydroxides and oxyhydroxides, r²SCAN's were 14% (0.16 eV) off on average, mostly too small, which passes our bar of 25%. LAK's and HSE06's were 12% off. In amorphous InGaZnO₄, ZnGa₂O₄ and ZnAl₂O₄, seven separations of O 1s from a metal's line, less the same in that metal's own oxide, were 92% (0.23 eV) off in r²SCAN, which misses that bar, though the sources themselves scatter by 0.1 to 0.3 eV. The shifts of metal–metal bonds in GaSe and InSe had the right sign and were 33% too small, but are too few for a test. No shift at a vacancy or a hydride was checked.", "series": "XPS shifts: single H atoms in oxygen vacancies in amorphous In–Zn oxide (In:Zn = 5:1)", "cell": {"name": "cell 6, site 100", "atoms_with_no_defect": "In60 Zn12 O102", "side_Å": 13.24, "film's_density_g/cm³": 6.63}, "charge": "−1", "hydrogen_is": "H on metal", "metals_about_the_vacant_site_in_the_perfect_film": "In2Zn", "atoms_within_4_Å_of_the_defect_or_described_below,_by_their_numbers_in_this_cell,_xyz_in_Å": "the vacant site: -0.33 2.65 -0.85; H 173: 0.00 0.00 0.00; In 8: 1.18 3.58 -1.14; In 9: 1.63 0.16 0.78; Zn 69: -0.17 1.89 -2.63; In 13: -1.65 -0.80 -0.80; In 38: -2.78 2.80 -0.73; O 153: -0.45 -0.09 -2.52; O 145: -2.05 2.73 -2.79; O 86: 0.71 4.42 0.82; Zn 65: -1.06 3.87 1.44; O 156: 0.28 0.27 2.70; O 96: -2.02 -1.60 1.16; O 105: 2.39 -1.48 -0.81; Zn 60: 1.50 -0.75 -2.45; O 89: -2.30 2.27 1.36; O 171: -0.64 -2.78 -0.90; O 168: -0.12 5.56 -1.53; O 137: 2.33 2.10 0.53; O 129: -2.47 4.68 0.07; O 77: 2.31 0.98 -2.01; O 122: -3.07 0.76 -1.23; O 146: 2.37 -1.27 2.08; In 7: 1.35 -3.20 -0.29; In 16: 0.60 -1.78 3.13; O 102: 0.75 2.27 -4.33; In 47: -1.54 1.18 3.16; O 123: 0.38 -3.38 1.63; In 35: 1.89 3.38 2.24; O 88: 3.25 3.80 -1.96", "about_this_form": ["In r²SCAN this form's highest filled level lies over the conduction edge or within 0.3 eV of it, so in a larger cell the band may take its electrons.", "Its H is bonded as at charge +1, and metals nearby trap the two further electrons. Except in Ga-rich films with no In, such forms nearly always lie over their site's form at +1 in HSE06, even with the Fermi level at the conduction edge."], "atoms": [{"line": "O 1s of atom 122", "is": "the most changed O within 4 Å", "neighbours_(and_how_many_O_each_metal_has)": "In at 2.11 Å (5 O), In at 2.16 Å (5 O), In at 2.18 Å (6 O), In at 2.49 Å (6 O)", "from_the_defect_Å": 3.35, "in_the_perfect_film": "In at 2.09 Å (5 O), In at 2.09 Å (6 O), In at 2.11 Å (6 O)", "moved_from_there_Å": 0.32, "initial-state_shift_in_r²SCAN_eV": -0.08, "of_which_the_change_from_the_perfect_film_eV": 0.43, "shift_with_the_hole_eV": {"r²SCAN": -0.19, "LAK": -0.2, "HSE06": -0.19}}, {"line": "In 3d of atom 9", "is": "the nearest metal to an H on metal", "neighbours": "O at 2.07, 2.08, 2.35 and 2.41 Å; H at 1.81 Å; nearest metal In at 3.22 Å", "from_the_defect_Å": 1.81, "in_the_perfect_film": "O at 2.10, 2.10, 2.11, 2.28 and 2.36 Å; nearest metal Zn at 3.15 Å", "moved_from_there_Å": 0.37, "initial-state_shift_in_r²SCAN_eV": 0.4, "of_which_the_change_from_the_perfect_film_eV": 0.03, "shift_with_the_hole_eV": {"r²SCAN": 0.06, "LAK": 0.05, "HSE06": 0.05}}, {"line": "In 3d of atom 8", "is": "a metal with a share of the trapped electrons", "neighbours": "O at 2.19, 2.24, 2.40 and 2.50 Å; nearest metal Zn at 2.62 Å", "from_the_defect_Å": 1.8, "in_the_perfect_film": "O at 2.09, 2.10, 2.16, 2.24, 2.46 and 2.50 Å; nearest metal In at 3.07 Å", "moved_from_there_Å": 0.37, "s_electrons_gained_in_r²SCAN": 0.2, "initial-state_shift_in_r²SCAN_eV": 0.27, "of_which_the_change_from_the_perfect_film_eV": 0.2, "shift_with_the_hole_eV": {"r²SCAN": -0.57, "LAK": -0.58, "HSE06": -0.67}}], "other_atoms_within_4_Å": {"columns": "the atom (and its neighbours), its distance from the defect in Å, its initial-state shift in r²SCAN, and the change in that from the perfect film, in eV", "rows": ["Zn 69 (3 O, was 4 O) 1.93 0.55 0.64", "In 13 (5 O and 1 H, was 6 O) 2.00 -0.07 0.03", "In 38 (5 O, was 6 O) 2.47 0.18 0.64", "O 153 (InZn3) 2.56 0.19 -0.05", "O 145 (In3Zn) 2.60 0.43 0.19", "O 86 (In3Zn) 2.65 0.14 0.10", "Zn 65 (5 O, was 4 O) 2.69 0.02 0.13", "O 156 (In4) 2.73 -0.14 -0.11", "O 96 (In3, was In4) 2.83 -0.45 -0.21", "O 105 (In3Zn) 2.92 0.32 -0.28", "Zn 60 (4 O) 2.97 -0.07 -0.26", "O 89 (In3Zn) 2.98 -0.14 0.33", "O 171 (In4) 2.99 -0.28 -0.11", "O 168 (In4) 2.99 -0.28 -0.02", "O 137 (In4) 3.04 -0.01 -0.04", "O 129 (In2Zn2) 3.10 -0.04 0.23", "O 77 (In2Zn, was In3Zn) 3.21 -0.41 -0.23", "O 146 (In3) 3.40 -0.57 -0.08", "In 7 (5 O) 3.49 0.02 0.01", "In 16 (5 O, was 6 O) 3.66 -0.06 -0.12", "O 102 (In3Zn) 3.66 -0.10 -0.41", "In 47 (6 O) 3.71 -0.27 -0.09", "O 123 (In4) 3.77 0.01 0.06", "In 35 (5 O) 3.88 0.00 0.12", "O 88 (In4) 3.92 -0.29 -0.22"]}, "initial-state_shifts_in_r²SCAN_of_the_cell's_101_O": {"mean_change_from_the_perfect_film_of_the_17_within_4_Å_eV": -0.02, "greatest_eV": {"here": 0.59, "at_the_same_sites_in_the_perfect_film": 0.65}, "number_over_+0.8_eV": {"here": 0, "at_the_same_sites_in_the_perfect_film": 0}}, "rough_addition_to_the_shifts_beside_the_defect_if_it_were_alone,_with_no_background_or_free_carriers,_as_a_point_charge_in_the_film's_calculated_static_permittivity_eV": -0.17, "mean_seconds_for_one_hole_on_16_vCPUs,_with_the_last_two_starting_from_r²SCAN's_orbitals": {"the start in PBEsol": 191, "r²SCAN": 297, "LAK": 416, "HSE06": 2053}, "run_times": ["r²SCAN ground state, with core levels and field gradients, in VASP, 2 runs (174 atoms): 505 to 717 s each on 16 vCPUs (AMD EPYC, Intel Xeon).", "single points with a core hole in r²SCAN, then LAK, then HSE06, in VASP, 3 runs (174 atoms): 2,510 to 3,417 s each on 16 vCPUs (AMD EPYC, Intel Xeon).", "LAK ground state, with core levels and field gradients, in VASP (174 atoms): 871 s on 16 vCPUs (AMD EPYC).", "HSE06 ground state, with core levels and field gradients, in VASP (174 atoms): 3,314 s on 16 vCPUs (AMD EPYC)."]}